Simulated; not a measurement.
{"formula": "Y3Al5O12", "space_group": "Ia-3d", "property": "point defect", "of": {"defect": "Y vacancy"}, "method": {"name": "HSE06 supercell at one k-point, with the atoms relaxed from where r²SCAN left them after a search in PBEsol, and corrected for its size, with r²SCAN's changes of energy in a larger supercell of 160 atoms", "program": "VASP 6.6.1, with our DFT code for the band gap and the permittivities, and pydefect 0.10.1 for the correction", "known_error": "This sort of defect wasn't checked systematically, but donors' levels deeper than 0.1 eV were 0.3 eV from measured ones on average, and anion vacancies' 0.5 eV; it binds localised holes less deeply than our study in r²SCAN, by up to 2 eV in the widest gaps; those tests had no larger supercell and no relaxation in the hybrid."}, "notes": ["The remaining notes are on the crystal's structure and ground state.", "The gap in r²SCAN is typically 20 to 30% too narrow, by our tests."], "caution": "Some of these results are doubtful; see the notes after them.", "values": {"stable_charges": null, "transition_levels": null}, "structure": {"cell": {"a": 12.01}, "sites": [["Y", "24c", 0.125, 0, 0.25], ["Al", "16a", 0, 0, 0], ["Al", "24d", 0.375, 0, 0.25], ["O", "96h", 0.0307, 0.0504, 0.6489]], "relaxed_in": "r²SCAN", "starting_structure": "a measured one from the Crystallography Open Database"}, "ground_state": {"method": "r²SCAN", "program": "our DFT code", "energy_above_hull_meV_per_atom": 0, "magnetic_order": "none"}, "notes_on_the_results": {"notes": ["Charges from +3 to −3 were calculated, in a supercell of 80 atoms whose images lie 10.4 Å apart. There, at one mean-value k-point, away from Γ, VASP relaxed 49 defect structures with PBEsol, and then, with r²SCAN, the best at each charge that the defect held. A relaxation stops, often at its first step in the second functional, once it is predicted to gain under 4 meV more in the first or 8 meV in the second, and that gain is counted. One that runs out of steps may have up to 50 meV left. The size correction (after Kumagai and Oba) uses a static permittivity of 11.1.", "VASP then relaxed the perfect cell and eight of the defect's structures in HSE06, on the same lattice. The perfect cell's atoms moved by up to 0.01 Å, which gained 0.02 eV, and the defect's structures were given the same moves beforehand. The valence-band top is the perfect cell's highest level, moved by r²SCAN's step from its k-point to the true top. The gap of 6.31 eV is HSE06's by our DFT code on r²SCAN's structure, plus the 0.05 eV by which relaxing widened it at the cell's k-point.", "With r²SCAN, VASP also relaxed the states that are stable or nearly so in a larger supercell, of 160 atoms whose images lie 12.0 Å apart, and corrected them likewise. That changed their energies by +0.06 eV at +3, −0.02 eV at −2 and −0.12 eV at −3. HSE06 wasn't run in that cell, and its energies at those charges are given the same changes.", "Its levels in HSE06 aren't settled, since not every run finished soundly.", "Counting from the valence-band top, the study from r²SCAN's energies, in HSE06's gap of 6.26 eV on r²SCAN's structure, has (+3/−2) unsettled at 0.70 eV; (−2/−3) at 2.73 eV. That study's energy at a charge of −2 isn't plain r²SCAN's, whose self-interaction tends to spread a carrier. The trapped hole's energy is taken from its orbital, as calculated in the same structure without that carrier. Not all of that study's levels are settled.", "These further numbers aren't settled. States at a charge of +1 and 0 aren't counted, since a carrier is held only weakly or loosely, and a distortion that wasn't calculated might trap it. If they are counted, then by HSE06's own states, at +3, +2, +1, 0, −1, −2 and −3, (+2/0) lies 0.97 eV above the valence-band top, (0/−1) lies 1.32 eV above the valence-band top, (−1/−2) lies 1.51 eV above the valence-band top, (−2/−3) lies 1.97 eV above the valence-band top and the uncounted state at a charge of +1 misses being stable by 0.17 eV."]}, "run_times": {"this_property": ["Our DFT code, r²SCAN single point (80 atoms, 3×3×3 k-mesh): 9 s on 16 vCPUs (AMD EPYC).", "Our DFT code, HSE06 single point with band energies (80 atoms, 2×2×2 k-mesh, bands at 1 k-point): 2.5 min on 32 vCPUs (AMD EPYC).", "Our DFT code, r²SCAN single point with band energies (80 atoms, 3×3×3 k-mesh, bands at 4 k-points): 14 s on 16 vCPUs (AMD EPYC).", "Our DFT code, r²SCAN DFPT Γ-point phonons, permittivity and Born charges with their ground state (80 atoms, 3×3×3 k-mesh, further k-points of its own for the field's response): 4.8 min on 16 vCPUs (AMD EPYC).", "pydefect, finite-size charge corrections, 71 runs: 1 to 3 s each on 4 vCPUs, summing to 2.6 min.", "Its runs, timed or not, include those on the perfect crystal, and the semilocal search for the defect's structures."]}}